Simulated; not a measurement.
{"series": "The hop of an interstitial B in crystals with a gap, at the charge -1", "what_changes": "the host", "about": "These values are gathered from the members' own records, and the series may have further members that aren't given here. A pair of members is compared in the methods that have both. The methods disagree on it if two put it in opposite orders, each by more than any stated margin, and it's otherwise too close to tell if one is within that margin. Signs are counted likewise. A percentage is null where the mean size is within the margin. Agreement between methods doesn't show that they're right.", "quantities": [{"quantity": "the migration volume, in Å³", "methods_and_checks": ["Plane-wave PAW DFT, from supercells' stresses, with each method on its own lattice. This kind missed its check against measurements. The main methods missed five measured migration volumes, all small, by 93% of their mean size on average. Only one was in a host with a gap, germanium, where r²SCAN has the right sign but over twice the size. No saddle's anisotropy was checked. A migration volume can depend on the supercell's size, mostly in oxides and Ge. In r²SCAN a larger supercell changed 13 of 77 migration volumes by over 10% and 0.5 Å³, with a median of 19% among those. Ten of them were among the 32 in oxides, and two among the five in Ge."], "members": [{"member": "diamond", "note": "In its lowest form the added B has taken a site of C, and the lattice nearby has made room for the C that it ousted.", "r²SCAN": -0.6, "HSE06": -0.7, "PBEsol": -0.7}, {"member": "fluorite-type CaF2", "r²SCAN": -0.4, "HSE06": -0.2, "PBEsol": -0.4}, {"member": "hexagonal La2O3", "note": "By the search, a change of spin on the way could lower the barrier."}, {"member": "orthorhombic Si2N2O", "note": "In its lowest form the added B has taken a site of O, and the atom between the sites is the O that it ousted."}, {"member": "polar Hf0.5Zr0.5O2 with its cations ordered"}, {"member": "polar orthorhombic HfO2"}, {"member": "rock-salt MgO"}, {"member": "silicon", "r²SCAN": 5.5, "HSE06": 5.5, "PBEsol": 7.2}, {"member": "zinc-blende AlAs", "note": "The atom that moves most is As.", "r²SCAN": -6.6, "HSE06": -7.1, "PBEsol": -6.7}, {"member": "zinc-blende GaAs", "note": "The atom that moves most is Ga.", "r²SCAN": 1.9, "HSE06": 2.2}, {"member": "zinc-blende GaP", "r²SCAN": 3.4, "HSE06": 3.5, "PBEsol": 4.2}, {"member": "zinc-blende ZnS", "r²SCAN": -1.3, "HSE06": -1.1, "PBEsol": -0.6}, {"member": "zinc-blende ZnTe", "PBEsol": 1.4}, {"member": "zircon-type HfSiO4"}, {"member": "zircon-type ZrSiO4"}, {"member": "β-Si3N4", "r²SCAN": 4.6}]}]}